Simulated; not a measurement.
{"formula": "Co3Ni5", "space_group": "Pmm2", "property": "magnetic moments under pressure", "method": {"name": "r²SCAN, from cells of slightly less and more volume with the shape and atoms relaxed, at 0 K", "program": "dft", "known_error": "In our tests of r²SCAN on three strongly magnetic metals, the net moment's fall with pressure was within 12% of the measured one in two of them, but three times too small in YFe₂, and in 29 crystals whose d ln m/d ln V was 1 or more, another meta-GGA found no magnetic order in half, and typically differed by a factor of two in the rest."}, "notes": ["The remaining notes are on the crystal's structure and ground state.", "r²SCAN puts the magnetic metals Cr, Fe and Co too low in energy beside many of their compounds, so one that has been made can seem unstable, most of all where that element is among its competing phases.", "r²SCAN can give a metal moments that are too large, or that the real one lacks, and can choose the wrong order."], "caution": "The crystal's structure or ground state is in some doubt; see the notes after the results.", "values": {"log_moment_slope_with_log_volume": 0.71, "hydrostatic_bulk_modulus_GPa": 219}, "structure": {"cell": {"a": 2.457, "b": 3.998, "c": 8.614}, "sites": [["Co", "1a", 0, 0, 0], ["Co", "1b", 0, 0.5, 0.1626], ["Co", "1c", 0.5, 0, 0.2514], ["Ni", "1a", 0, 0, 0.4988], ["Ni", "1b", 0, 0.5, 0.6642], ["Ni", "1c", 0.5, 0, 0.7493], ["Ni", "1d", 0.5, 0.5, 0.4155], ["Ni", "1d", 0.5, 0.5, 0.9137]], "relaxed_in": "r²SCAN", "starting_structure": "a calculated one from the Alexandria database"}, "ground_state": {"method": "r²SCAN", "program": "dft", "energy_above_hull_meV_per_atom": 33, "magnetic_order": "ferromagnetic"}, "notes_on_the_results": {"notes": ["With 2% less and more volume (steps of 0.02 in ln V), and the shape and atoms relaxed, in the same magnetic order, the pressure changes by +4.58 and −4.16 GPa, which is a bulk modulus of 219 GPa. Each 1% of volume changes a by 0.34%, b by 0.31% and c by 0.35%.", "The integral of the spin density's size, which is 1.35 μB per atom, changes by −1.43% when squeezed and by +1.41% when stretched, so d ln m/d ln V is 0.71. The net moment changes by −0.126 and +0.124 μB per formula unit.", "The remaining notes are on the crystal's structure and ground state.", "Another structure of this formula, one from Alexandria in space group P2/m, lies 16 meV per atom below the crystal."]}, "run_times": {"this_property": ["r²SCAN relaxation in a fixed cell, 6 runs (8 atoms, 1,008 k-points, spin-polarised): from 31 s (2 steps) to 60 s (3 steps) on 16 vCPUs (AMD EPYC), summing to 4.9 min."]}}